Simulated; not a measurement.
{"formula": "LaInSn2Br8", "space_group": "P2/m", "property": "relaxed structure and formation energy", "method": {"name": "r²SCAN+rVV10", "program": "dft"}, "notes": ["A learned potential took the relaxation's first steps, and DFT finished it. No distortion of lower symmetry was looked for, except any that an order of spins or orbitals brings, so the crystal may be unstable against one.", "The values with spin–orbit coupling rest on a further run, with no atom moved. All the others leave it out.", "The hull is built from a list of measured and predicted phases of these elements, in the same method. Most of those were relaxed by a learned potential and then loosely by DFT, which in a few left the potential's cell as it was.", "A label such as Br1 counts that element's sites, in the structure's order.", "Our list of phases has no other structure of this formula, so none was compared.", "The gap of a halide in r²SCAN+rVV10 is typically 25 to 35% too narrow, by our tests."], "values": {"formation_energy_eV_per_atom": -1.219, "energy_above_hull_meV_per_atom": 92, "cohesive_energy_eV_per_atom": 3.36, "band_gap_eV": 1.99, "gap_is_direct": false, "least_direct_gap_eV": 2.42, "density_g_per_cm3": 4.3, "volume_Å3_per_atom": 36.41, "magnetic_order": "none", "formation_energy_with_spin_orbit_eV_per_atom": -1.21, "band_gap_with_spin_orbit_eV": 1.93, "least_direct_gap_with_spin_orbit_eV": 2.34, "dimensions_of_bonding": 3, "is_polar": false, "nearest_neighbours_Å": {"Sn–Br": 2.88, "La–Br": 2.94, "In–Br": 3.17}, "neighbours": {"La": "6 Br (4 at 2.94 and 2 at 2.96 Å) [LaBr₆ octahedron]", "In": "6 Br (4 at 3.17 and 2 at 3.21 Å) [InBr₆ octahedron, angles 81 to 99°]", "Sn": "6 Br (2 at 2.88, 2 at 2.97 and 2 at 3.14 Å) [SnBr₆ octahedron, angles 81 to 97°]", "Br1": "1 La at 2.96 Å and 2 Sn at 3.14 Å", "Br2": "2 Sn at 2.88 Å (99° apart) and 1 In at 3.21 Å", "Br3": "1 La at 2.94 Å, 1 Sn at 2.97 Å and 1 In at 3.17 Å"}, "lowest_mixture_of_other_formulas": [{"formula": "InBr3", "space_group": "C2/m", "share_of_atoms": 0.333, "formation_energy_eV_per_atom": -1.007, "structure_is_from": "the Materials Project"}, {"formula": "LaBr3", "space_group": "P6_3/m", "share_of_atoms": 0.333, "formation_energy_eV_per_atom": -2.301, "structure_is_from": "the Materials Project"}, {"formula": "SnBr2", "space_group": "Pnma", "share_of_atoms": 0.25, "formation_energy_eV_per_atom": -0.832, "structure_is_from": "the Materials Project"}, {"formula": "Sn", "share_of_atoms": 0.083}], "energy_above_that_mixture_meV_per_atom": 92}, "structure": {"cell": {"a": 6.819, "b": 8.991, "c": 7.127, "beta": 90.87}, "sites": [["La", "1a", 0, 0, 0], ["In", "1b", 0, 0.5, 0], ["Sn", "2l", 0.5, 0.2569, 0.5], ["Br", "2m", 0.2376, 0, 0.6564], ["Br", "2n", 0.2622, 0.5, 0.6295], ["Br", "4o", 0.2616, 0.2327, 0.1498]], "relaxed_in": "r²SCAN+rVV10", "before_relaxation": {"source": "a calculated one from the Alexandria database", "space_group": "P2/m", "cell": {"a": 6.957, "b": 9.179, "c": 7.308, "beta": 90.87}, "sites": [["La", "1a", 0, 0, 0], ["In", "1b", 0, 0.5, 0], ["Sn", "2l", 0.5, 0.2565, 0.5], ["Br", "2m", 0.2523, 0, 0.6735], ["Br", "2n", 0.2779, 0.5, 0.6417], ["Br", "4o", 0.2438, 0.23, 0.1649]]}}, "notes_on_the_results": {"notes": ["Through its 6 Br, La shares edges with 2 In, and corners with 8 Sn. Through its 6 Br, In shares edges with 2 La, and corners with 8 Sn. Through its 6 Br, Sn shares edges with 2 Sn, and corners with 4 La and 4 In.", "The formation energy is relative to double hcp La, fcc In, grey Sn and solid Br₂.", "No moments survive from a start with parallel spins.", "The band gap is indirect, from the zone-boundary point k = (0, 0.5, 0) to a point near k = (0.17, 0, −0.05). The least direct gap lies at a point near k = (0.13, 0.04, −0.08). Here k is in the reciprocal axes of the conventional cell."], "on_the_method": {"known_error": "On compounds with a large volume per atom in our tests, it missed measured formation enthalpies by 0.06 eV per atom and volumes by 1.7% on average. Its competing phases and elements may have used any of our builds. Put on one zero, their energies agreed within 0.13 meV per atom in nine of ten, but about one magnetic run in fifty ended in another state."}}, "run_times": {"relaxation_and_ground_state": ["The learned potential PET-MAD, first guess at the structure, which DFT may not use (12 atoms): 12 s on 4 vCPUs (AMD EPYC).", "r²SCAN+rVV10 single point, 2 runs (12 atoms): 19 s (16 k-points) and 36 s (24 k-points, spin-polarised) on 4 vCPUs (Intel Xeon).", "r²SCAN+rVV10 relaxation, 2 runs (12 atoms): 7 s (24 k-points, 8 steps) and 14 s (96 k-points, 2 steps) on 16 vCPUs.", "r²SCAN+rVV10 single point with band energies, 2 runs (12 atoms, 24 k-points): 5 s (bands at 72 k-points) and 13 s (bands at 51 k-points) on 16 vCPUs.", "r²SCAN+rVV10 single point with band energies, 2 runs (12 atoms, 24 k-points, bands at 10 k-points): 28 to 30 s each on 4 vCPUs (Intel Xeon).", "r²SCAN+rVV10+SOC single point with band energies (12 atoms, 16 k-points, bands at 15 k-points): 23 s on 16 vCPUs (Intel Xeon).", "Together these used 25 vCPU-minutes."]}}